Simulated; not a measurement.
{"property": "binding energies and charge levels of a defect pair", "host": "orthorhombic Si₂N₂O", "formula": "Si2N2O", "space_group": "Cmc2_1", "defect": "F on a site of O next to an interstitial H", "symbol": "F_O–H_i", "method": "The defects' values and the gaps are calculated by DFT, and not measured. The main ones are the hybrid HSE06's, with PBE0's and r²SCAN's beside them where those were obtained. The program is the DFT code, a plane-wave PAW code, at 420 eV, with one mean-value k-point in each supercell. In every functional the cell is held at r²SCAN's lattice, and the host's sites and the distances between them are r²SCAN's. At each charge r²SCAN relaxed many starts in the small cell (sites, bonds made or broken, spins and random moves), and the best of those in the main cell. HSE06 then relaxed the best few at the charges that might be stable, with further starts where a carrier might settle on one atom. PBE0, whose gap is wider, relaxed HSE06's lowest states again. Charged cells have Kumagai and Oba's correction (Phys. Rev. B 89, 195205), by our own code, with the static permittivity. Band edges are the perfect crystal's in the same functional, a hybrid's from a coarse mesh plus r²SCAN's change to a fine one, and they aren't shifted to the measured gap. As a check of the size, r²SCAN's lowest structures were relaxed again in the large cell. There is no spin–orbit coupling, dispersion term or vibrational energy. Each run's spin is collinear and fixed. Open shells with no net spin were tried only on dangling bonds in a covalent crystal, or where some moments had turned over by themselves. Holes on separate anions were mostly tried only with parallel spins, so their net spin is undecided.", "known_error": "Against 60 measured levels of pairs, most of them in Si and none a deep one in an oxide, this method's HSE06 missed by 0.09 eV on average and by at most 0.42, so close levels or spins may be in the wrong order, and 14 of the 60 came out metastable or at or beyond a band's edge. Against 18 measured binding energies HSE06 missed by 0.21 eV on average and by at most 0.74, nearly always binding too strongly. Other functionals' values weren't checked against measurements. Levels in wide-gap oxides and nitrides are probably less sure, since they move with the share of exact exchange. The large cell moved about 95% of r²SCAN's levels and bindings by 0.09 eV or less, though it tends to move a layered host's further. Searching 61 defects again, with three times the random moves, found a lower state in HSE06 for 5 of them, by 0.2 to 0.5 eV, and at 7 of 183 stable charges.", "definitions": "The two parts are nearest neighbours of their kinds of site, and an interstitial lies beside its partner or on an atom beside it. A binding energy is the separate parts' energy less the pair's, so it's positive where they attract. At a fixed charge the parts share it in the cheapest way that their counted states allow, which may leave a hole (h⁺) or an electron (e⁻) to the crystal. At a given Fermi level each has its own stable charge, and electrons come and go at that level. A neutral defect is the lowest of its neutral state and its charged ones with their carriers given to the crystal, at the band's edge or self-trapped. Each charge has the lowest sites, shape and spin that were found for it, so a level may join states on unlike sites. Levels are thermodynamic. Stable charges, structures and unlabelled values are HSE06's. A level at or just beyond an edge is of a localised state, and may lie inside the real gap, above all where HSE06's is too narrow. Another functional's values are for the same charges, from its own valence band, and may lie outside its own gap. They're left out where no such state was obtained in it, or its lowest isn't counted. A state isn't counted if a carrier has over 30% of its weight spread on the far half of the atoms, so shallow, hydrogen-like levels are missing, and such a donor or acceptor shows as charged across the gap. Nor is one in which the host breaks down at an extreme charge, by joining its anions with more holes than the parts bring or by further atoms leaving their sites, though most that have a milder charge's shape do count, as do most pairs with v_O at +2. Such states weren't searched in full. A state's energy is its cell's less the perfect cell's, with its electrons exchanged at the valence band's top and no reservoir for its atoms. Its nearest atoms are in Å from its middle. An atom's moment is the spin in its share of the cell, which can be a neighbour's dangling bond's. A small v is a vacancy.", "notes_with_values_in_HSE06_unless_they_name_another_method": ["Some of these results are doubtful; see the notes after them."], "band_gap_eV": {"HSE06": 6.61, "PBE0": 7.36, "r2SCAN": 5.61}, "binding_energies": {"at_fixed_charge": [{"reaction": "F_O(+1) + H_i(+1) → F_O–H_i(+2)", "binding_eV": {"HSE06": -0.91, "PBE0": -0.92, "r2SCAN": -0.91, "r2SCAN_in_the_large_cell": -0.9}}, {"reaction": "F_O(+1) + H_i(-1) → F_O–H_i(0)", "binding_eV": {"HSE06": 2.87, "PBE0": 2.87, "r2SCAN": 2.84, "r2SCAN_in_the_large_cell": 2.85}}, {"reaction": "F_O(-1) + H_i(-1) → F_O–H_i(-2)", "binding_eV": {"HSE06": 0.19, "PBE0": 0.19, "r2SCAN": 0.18, "r2SCAN_in_the_large_cell": 0.17}}], "by_fermi_level_in_HSE06": [{"fermi_level": "the valence band's top", "reaction": "F_O(+1) + H_i(+1) → F_O–H_i(+2)", "binding_eV": {"HSE06": -0.91}}, {"fermi_level": "mid-gap", "reaction": "F_O(+1) + H_i(+1) + 2 e⁻ → F_O–H_i(0)", "binding_eV": {"HSE06": 1.84}}, {"fermi_level": "the conduction band's bottom", "reaction": "F_O(-1) + H_i(-1) → F_O–H_i(-2)", "binding_eV": {"HSE06": 0.19}}], "between_neutral_defects_in_HSE06": {"binding_eV": {"HSE06": 4.15}, "with_their_carriers_in_the_crystal": []}}, "stable_charges_in_HSE06": [2, 0, -2], "charge_transition_levels": [{"transition": "(+2/0)", "above_valence_band_eV": {"HSE06": 1.93, "PBE0": 2.32, "r2SCAN": 1.23, "r2SCAN_in_the_large_cell": 1.23}, "below_conduction_band_in_HSE06_eV": 4.68}, {"transition": "(0/-2)", "above_valence_band_eV": {"HSE06": 5.23, "PBE0": 5.62, "r2SCAN": 4.5, "r2SCAN_in_the_large_cell": 4.5}, "below_conduction_band_in_HSE06_eV": 1.38}], "levels_of_metastable_charges_between": [{"transition": "(+2/+1)", "above_valence_band_eV": {"HSE06": 3.02, "r2SCAN": 2.3}, "below_conduction_band_in_HSE06_eV": 3.59}, {"transition": "(+1/0)", "above_valence_band_eV": {"HSE06": 0.84, "r2SCAN": 0.17}, "below_conduction_band_in_HSE06_eV": 5.77}, {"transition": "(0/-1)", "above_valence_band_eV": {"HSE06": 6.06, "r2SCAN": 5.22}, "below_conduction_band_in_HSE06_eV": 0.55}, {"transition": "(-1/-2)", "above_valence_band_eV": {"HSE06": 4.39, "r2SCAN": 3.78}, "below_conduction_band_in_HSE06_eV": 2.21}], "parts_alone": {"F_O": {"stable_charges_in_HSE06": [1, -1], "charge_transition_levels": [{"transition": "(+1/-1)", "above_valence_band_eV": {"HSE06": 3.88, "PBE0": 4.27, "r2SCAN": 3.17, "r2SCAN_in_the_large_cell": 3.17}, "below_conduction_band_in_HSE06_eV": 2.72}], "levels_of_metastable_charges_between": [{"transition": "(+1/0)", "above_valence_band_eV": {"HSE06": 4.51, "r2SCAN": 3.77}, "below_conduction_band_in_HSE06_eV": 2.1}, {"transition": "(0/-1)", "above_valence_band_eV": {"HSE06": 3.26, "r2SCAN": 2.57}, "below_conduction_band_in_HSE06_eV": 3.35}]}, "H_i": {"stable_charges_in_HSE06": [1, -1], "charge_transition_levels": [{"transition": "(+1/-1)", "above_valence_band_eV": {"HSE06": 3.82, "PBE0": 4.21, "r2SCAN": 3.11, "r2SCAN_in_the_large_cell": 3.1}, "below_conduction_band_in_HSE06_eV": 2.78}], "levels_of_metastable_charges_between": [{"transition": "(+1/0)", "above_valence_band_eV": {"HSE06": 4.41, "r2SCAN": 3.59}, "below_conduction_band_in_HSE06_eV": 2.19}, {"transition": "(0/-1)", "above_valence_band_eV": {"HSE06": 3.23, "r2SCAN": 2.62}, "below_conduction_band_in_HSE06_eV": 3.38}]}}, "states": [{"method": "HSE06", "charge": 2, "stable_for_fermi_levels_eV": [0.0, 1.93], "net_spin_μB": 0, "structure": "One H lies between the sites, with 1 N at 1.03 Å. One F lies on a 2-fold site of O, with 2 Si at 1.71 to 1.88 Å. Those two atoms are 2.50 Å apart.", "energy_eV": {"HSE06": -258.856}, "of_which_Kumagai_Oba_correction_eV": 1.088, "nearest_atoms": ["H -0.44 1.17 0.11", "F 0.44 -1.17 -0.11", "N -1.32 0.72 0.40", "Si -1.24 -0.90 -0.37", "Si 2.27 -0.82 -0.33", "Si -1.11 0.81 2.23", "Si -2.49 1.98 -0.36", "O 0.46 1.12 2.32"], "next_state_found": {"method": "HSE06", "higher_by_eV": {"HSE06": 0.06}, "net_spin_μB": 0, "structure": "One F lies on a 2-fold site of O, with 2 Si at 1.66 to 2.07 Å. One H lies between the sites, with 1 N at 1.03 Å. Those two atoms are 3.54 Å apart."}}, {"method": "HSE06", "charge": 1, "stable_for_fermi_levels_eV": null, "net_spin_μB": 1, "structure": "One Si lies between the sites, with 3 N at 1.70 to 1.85 Å. One F lies on a 2-fold site of O, with 1 Si at 1.60 Å and 1 H at 2.01 Å. One H lies between the sites, with 1 N at 1.03 Å. A 4-fold site of Si is empty, 1.23 Å from the Si, 1.77 Å from the F and 1.58 Å from the H. Its largest moments, in μB, are 0.61 on Si.", "energy_eV": {"HSE06": -255.839}, "of_which_Kumagai_Oba_correction_eV": 0.271}, {"method": "HSE06", "charge": 0, "stable_for_fermi_levels_eV": [1.93, 5.23], "net_spin_μB": 0, "structure": "One Si lies between the sites, with 1 H at 1.47 Å and 3 N at 1.71 to 1.73 Å. One F lies on a 2-fold site of O, with 1 Si at 1.59 Å. One H lies between the sites, with 1 Si at 1.47 Å. A 4-fold site of Si is empty, 1.14 Å from the Si, 1.77 Å from the F and 2.61 Å from the H.", "energy_eV": {"HSE06": -255.001}, "of_which_Kumagai_Oba_correction_eV": 0, "nearest_atoms": ["Si -0.63 0.12 -0.07", "F 2.21 -0.38 0.27", "H -2.08 0.31 -0.19", "Si 3.74 -0.04 -0.01", "N -0.45 -1.35 0.79", "N -0.04 1.50 0.76", "N -0.01 0.10 -1.68", "O -2.41 2.61 0.25"]}, {"method": "HSE06", "charge": -1, "stable_for_fermi_levels_eV": null, "net_spin_μB": 1, "structure": "One F lies between the sites, with 2 Si at 1.89 to 1.93 Å and 1 H at 2.19 Å. One H lies between the sites, with 2 Si at 1.76 to 1.77 Å. A 2-fold site of O is empty, 1.31 Å from the F and 1.03 Å from the H. Those two atoms are 2.19 Å apart. Of the host's other atoms, these have drawn together: Si–Si from 3.14 to 2.47 Å. Its largest moments, in μB, are 0.24 on Si, 0.23 on Si and 0.19 on H.", "energy_eV": {"HSE06": -248.941}, "of_which_Kumagai_Oba_correction_eV": 0.239}, {"method": "HSE06", "charge": -2, "stable_for_fermi_levels_eV": [5.23, 6.61], "net_spin_μB": 0, "structure": "One F lies between the sites, with 1 Si at 1.73 Å. One H lies between the sites, with 1 Si at 1.56 Å. A 2-fold site of O is empty, 1.61 Å from the F and 1.42 Å from the H. Those two atoms are 2.38 Å apart. Of the host's other atoms, these have drawn together: Si–Si from 3.14 to 2.38 Å.", "energy_eV": {"HSE06": -244.549}, "of_which_Kumagai_Oba_correction_eV": 1.003, "nearest_atoms": ["F -0.11 -0.96 -0.82", "H -0.18 0.47 1.08", "Si -0.76 0.59 -0.36", "Si 1.59 0.91 -0.58", "Si -1.25 2.42 1.89", "N -1.78 1.01 2.74"], "next_state_found": {"method": "HSE06", "higher_by_eV": {"HSE06": 0.06}, "net_spin_μB": 0, "structure": "One F lies between the sites, with 1 Si at 1.78 Å. One H lies between the sites, with 1 Si at 1.53 Å. A 2-fold site of O is empty, 1.48 Å from the F and 1.62 Å from the H. Those two atoms are 2.37 Å apart. Of the host's other atoms, these have drawn together: Si–Si from 3.14 to 2.39 Å."}}, {"method": "HSE06", "charge": -3, "stable_for_fermi_levels_eV": null, "net_spin_μB": 1, "structure": "One H lies between the sites, with 2 Si at 1.68 to 1.71 Å. One F lies between the sites, with 1 Si at 1.76 Å. A 2-fold site of O is empty, 3.89 Å from the H and 1.59 Å from the F. Those two atoms are 2.55 Å apart. Of the host's other atoms, these have drawn together: Si–Si from 3.14 to 2.29 Å. Its largest moments, in μB, are 0.28 on Si and 0.25 on Si.", "energy_eV": {"HSE06": -237.0}, "of_which_Kumagai_Oba_correction_eV": 2.137}], "search": {"charges_tried": [-4, -3, -2, -1, 0, 1, 2], "r2SCAN_relaxations_in_the_small_cell": 463, "r2SCAN_relaxations_in_the_main_cell": 58, "HSE06_relaxations": 21}, "host_crystal": {"lattice": "relaxed in r²SCAN", "primitive_cell_Å": ["0.0000 0.0000 4.8561", "4.4422 2.7507 0.0000", "-4.4422 2.7507 0.0000"], "atoms_Å": ["Si -2.8714 3.5795 4.8557", "Si 2.8714 1.9219 2.4276", "Si 2.8714 3.5795 4.8557", "Si -2.8714 1.9219 2.4276", "O 0.0000 1.1598 0.2482", "O 0.0000 4.3416 2.6763", "N -2.5025 3.4336 3.1812", "N 2.5025 2.0679 0.7531", "N 2.5025 3.4336 3.1812", "N -2.5025 2.0679 0.7531"], "static_permittivity_in_r2SCAN_xx_yy_zz": [5.3, 6.1, 6.4], "supercells": {"small": {"atoms": 80, "nearest_image_Å": 10.4}, "main": {"atoms": 160, "nearest_image_Å": 13.5, "matrix": [[-2, 2, 1], [-2, -2, -1], [0, -2, 1]], "k_point": [0.23, 0.27, -0.25]}, "large": {"atoms": 320, "nearest_image_Å": 17.2}}}, "notes_on_the_results": {"notes_with_values_in_HSE06_unless_they_name_another_method": ["F_O–H_i(0) has more of the host's atoms off their sites than at +2, so its further carriers may be held by the rearranged host as much as by the defect.", "F_O(0) has more of the host's atoms off their sites than at +1, so its further carriers may be held by the rearranged host as much as by the defect.", "As the cell gives it, F_O would also take the charge -2 within 0.3 eV of the conduction band. That isn't counted, as those electrons may be the host's own, and so may those of any level as near to that band.", "H_i(-3) has a state in which atoms of the host have left their sites to take the further electrons, which isn't counted. It would lie under the more positive charges for a Fermi level above 6.51 eV."]}, "run_times": ["search of many r²SCAN relaxations, four at a time, in the small cell, 11 runs (80 to 81 atoms): 702 to 1,854 s each on 16 vCPUs (AMD EPYC, Intel Xeon).", "r²SCAN relaxation, in the main cell, 59 runs: 28 to 259 s each on 8 vCPUs (AMD EPYC, Intel Xeon).", "HSE06 band edges, in the primitive cell (10 atoms): 25 s on 32 vCPUs (AMD EPYC).", "r²SCAN band edges, in the primitive cell, 2 runs (10 atoms): 5 to 22 s each on 32 vCPUs (AMD EPYC).", "HSE06 relaxation, in the main cell, 22 runs: 6 to 19 s each on one H100.", "r²SCAN relaxation, in the large cell, 4 runs: 4 to 6 s each on one H100.", "PBE0 relaxation, in the main cell, 4 runs: 5 to 6 s each on one H100.", "PBE0 band edges, in the primitive cell (10 atoms): 18 s on 32 vCPUs (AMD EPYC)."]}